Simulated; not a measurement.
{"formula": "Ca2Ni5Sb3", "space_group": "Cmc2_1", "property": "Mössbauer parameters", "of": {"nucleus": "121Sb"}, "method": {"name": "r²SCAN", "program": "dft", "known_error": "In our tests its isomer shifts missed 16 measured ones by 0.5 mm/s on average, and its quadrupole couplings missed 83 measured ones of various elements, three of them Sb's, by 10% in the median."}, "notes": ["The parameters are for atoms at rest. Velocities are for the γ ray of 37.13 keV. The coupling is eQVzz, for the ground level's tabulated quadrupole moment Q of −543 mb (Stone, IAEA, INDC(NDS)-0833, 2021). A site's number counts its element's sites in the structure's order.", "The isomer shift is against InSb, from the density at the nucleus by a straight line that is fitted to the measured shifts of 16 sites. In our tests that line put InSb itself at +0.47 mm/s, and not at zero. How well it ranks similar crystals hasn't been tested.", "Spin–orbit coupling is left out, which can move the gradients at and beside Sb. In our tests it moved some heavy elements' by next to nothing, and Bi's in Bi₂Se₃ by over half."], "values": {"sites": {"Sb1": {"isomer_shift_mm_per_s": 2.06, "quadrupole_coupling_mm_per_s": -1.69, "Vzz_1e21_V_per_m2": 3.85, "asymmetry": 0.42, "Vzz_axis": "at 82° to its shortest bond (to Ni)"}, "Sb2": {"isomer_shift_mm_per_s": 2.59, "quadrupole_coupling_mm_per_s": -4.46, "Vzz_1e21_V_per_m2": 10.2, "asymmetry": 0.55, "Vzz_axis": "at 39° to its shortest bond (to Ni)"}, "Sb3": {"isomer_shift_mm_per_s": 2.1, "quadrupole_coupling_mm_per_s": -2.14, "Vzz_1e21_V_per_m2": 4.88, "asymmetry": 0.41, "Vzz_axis": "at 77° to its shortest bond (to Ni)"}}, "mean_isomer_shift_mm_per_s": 2.25}, "structure": {"cell": {"a": 4.244, "b": 23.15, "c": 7.29}, "sites": [["Ca", "4a", 0, 0.0207, 0], ["Ca", "4a", 0, 0.3399, 0.4875], ["Ni", "4a", 0, 0.1206, 0.3351], ["Ni", "4a", 0, 0.2114, 0.5511], ["Ni", "4a", 0, 0.233, 0.1885], ["Ni", "4a", 0, 0.3566, 0.0308], ["Ni", "4a", 0, 0.4539, 0.1699], ["Sb", "4a", 0, 0.1091, 0.6948], ["Sb", "4a", 0, 0.2644, 0.8636], ["Sb", "4a", 0, 0.4411, 0.7973]], "relaxed_in": "r²SCAN", "starting_structure": "a calculated one from the Alexandria database"}, "ground_state": {"method": "r²SCAN", "program": "dft", "energy_above_hull_meV_per_atom": 67, "magnetic_order": "none"}, "notes_on_the_results": {"notes": ["By Löwdin's projections, Sb1's valence shell holds 1.57 s and 3.91 p electrons, of which the p orbital along the axis of Vzz holds 1.28 electrons, and the two across it 1.31 each on average; Sb2's valence shell holds 1.55 s and 3.81 p electrons, of which the p orbital along the axis of Vzz holds 1.24 electrons, and the two across it 1.28 each on average; Sb3's valence shell holds 1.56 s and 3.92 p electrons, of which the p orbital along the axis of Vzz holds 1.28 electrons, and the two across it 1.32 each on average. These counts move charge from anions to cations, so they compare only between sites with like neighbours, and to about 0.03 electron. In our tests an imbalance of under 0.2 electron followed the gradient poorly. In a few test crystals an s electron was worth about −19 mm/s of shift, and a p electron +1."]}, "run_times": {"this_property": ["r²SCAN single point with electric field gradients, 2 runs (20 atoms): 46 s (288 k-points) and 2.7 min (560 k-points) on 16 vCPUs.", "r²SCAN single point (20 atoms, 288 k-points): 3.0 min on 16 vCPUs (Intel Xeon).", "Together these used 1.7 vCPU-hours."]}}